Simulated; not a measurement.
{"formula": "Ti3Pd4Si4", "space_group": "Immm", "property": "relaxed structure and formation energy", "method": {"name": "r²SCAN", "program": "dft", "known_error": "On alloys and other crystals with few anions or none in our tests, it missed measured formation enthalpies by 0.05 eV per atom and volumes by 1.5% on average. Its competing phases and elements may have used any of our builds. Put on one zero, their energies agreed within 0.13 meV per atom in nine of ten, but about one magnetic run in fifty ended in another state."}, "notes": ["A learned potential took the relaxation's first steps, and DFT finished it. No distortion of lower symmetry was looked for, except any that an order of spins or orbitals brings, so the crystal may be unstable against one.", "The hull is built from a list of measured and predicted phases of these elements, in the same method. Most of those were relaxed by a learned potential and then loosely by DFT, which in a few left the potential's cell as it was.", "In our tests the cohesive energies of 22 transition metals missed by 0.4 eV per atom on average, and a compound carries its elements' errors in proportion.", "The states at the Fermi level are averaged over about 0.1 eV.", "A label such as Ti1 counts that element's sites, in the structure's order.", "The formation energy is relative to ω-Ti (lower in r²SCAN than its usual form), fcc Pd (ferromagnetic in r²SCAN, unlike the real metal; the moments lower that metal by about 10 meV per Pd atom) and diamond Si.", "The TiSi₂ in the mixture lies 23 meV per atom below its usual form, which is in space group Fddd (COD 1532210).", "Our list of phases has no other structure of this formula, so none was compared."], "caution": "Some of these results are doubtful; see the notes after them.", "values": {"formation_energy_eV_per_atom": -0.732, "energy_above_hull_meV_per_atom": 74, "cohesive_energy_eV_per_atom": 5.2, "band_gap_eV": 0.0, "states_at_fermi_level_per_eV_per_atom": 0.29, "unenhanced_sommerfeld_coefficient_mJ_per_K2_per_mol_of_atoms": 0.68, "density_g_per_cm3": 6.86, "volume_Å3_per_atom": 15.0, "magnetic_order": "antiferromagnetic", "kind_of_order_is_decided_in_this_method": false, "net_moment_μB_per_formula_unit": 0.0, "dimensions_of_bonding": 3, "is_polar": false, "nearest_neighbours_Å": {"Pd–Si": 2.33, "Ti–Si": 2.72}, "neighbours": {"Ti1": "6 Si (2 at 2.73 and 4 at 2.90 Å) and 8 Pd at 3.23 Å", "Ti2": "6 Si (4 at 2.72 and 2 at 2.86 Å), 6 Pd (4 at 2.87 and 2 at 3.00 Å) and 1 Ti at 2.96 Å", "Pd": "4 Si (1 at 2.33, 2 at 2.43 and 1 at 2.45 Å), 3 Pd (1 at 2.76 and 2 at 2.81 Å) and 5 Ti (2 at 2.87, 1 at 3.00 and 2 at 3.23 Å)", "Si1": "2 Pd at 2.33 Å, 1 Si at 2.43 Å and 6 Ti (4 at 2.72 and 2 at 2.90 Å)", "Si2": "6 Pd (4 at 2.43 and 2 at 2.45 Å) and 3 Ti (1 at 2.73 and 2 at 2.86 Å)"}, "lowest_mixture_of_other_formulas": [{"formula": "TiPdSi", "space_group": "Pnma", "share_of_atoms": 0.727, "formation_energy_eV_per_atom": -0.869, "structure_is_from": "the Materials Project"}, {"formula": "Pd2Si", "space_group": "P-62m", "share_of_atoms": 0.182, "formation_energy_eV_per_atom": -0.683, "structure_is_from": "the Materials Project"}, {"formula": "TiSi2", "space_group": "Cmcm", "share_of_atoms": 0.091, "formation_energy_eV_per_atom": -0.547, "structure_is_from": "the Materials Project"}], "energy_above_that_mixture_meV_per_atom": 74}, "structure": {"cell": {"a": 3.852, "b": 6.763, "c": 12.664}, "sites": [["Ti", "2a", 0, 0, 0], ["Ti", "4j", 0.5, 0, 0.383], ["Pd", "8l", 0, 0.2961, 0.3271], ["Si", "4h", 0, 0.1796, 0.5], ["Si", "4i", 0, 0, 0.2158]], "relaxed_in": "r²SCAN", "before_relaxation": {"source": "a calculated one from the Alexandria database", "space_group": "Immm", "cell": {"a": 3.868, "b": 6.793, "c": 12.763}, "sites": [["Ti", "2a", 0, 0, 0], ["Ti", "4j", 0.5, 0, 0.384], ["Pd", "8l", 0, 0.2963, 0.3276], ["Si", "4h", 0, 0.1803, 0.5], ["Si", "4i", 0, 0, 0.2162]]}}, "notes_on_the_results": {"notes": ["The magnetic order is undecided, since the lowest states are too close to rank with confidence. Only some starts reach its moments, and DFT often gives such a metal moments that the real one lacks, so this one's may not be real.", "It has no gap, as the valence and conduction bands overlap, by at least 0.27 eV."]}, "run_times": {"relaxation_and_ground_state": ["The learned potential PET-MAD, first guess at the structure, which DFT may not use (11 atoms): 16 s on 4 vCPUs (Intel Xeon).", "r²SCAN single point, 9 runs (11 atoms): from 7 s (192 k-points, light settings) to 19 s (540 k-points) on 4 vCPUs (AMD EPYC), summing to 2.0 min.", "r²SCAN single point, 6 runs: from 7 s (11 atoms, 768 k-points) to 50 s (22 atoms, 384 k-points, spin-polarised) on 16 vCPUs (AMD EPYC), summing to 2.2 min.", "r²SCAN relaxation, 4 runs: from 10 s (11 atoms, 240 k-points, 5 steps) to 34 s (22 atoms, 135 k-points, spin-polarised, 5 steps) on 16 vCPUs (AMD EPYC), summing to 89 s.", "r²SCAN single point with band energies, 3 runs (22 atoms, 384 k-points, spin-polarised): from 59 s (bands at 52 k-points) to 1.9 min (bands at 219 k-points) on 16 vCPUs (AMD EPYC), summing to 3.9 min.", "Together these used 2.2 vCPU-hours."]}}